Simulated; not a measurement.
{"formula": "KNaMnSi4O10", "space_group": "P-1", "property": "magnetic ordering temperature, exchange couplings and magnons", "method": {"name": "r²SCAN+U (U = 1.7 eV on Mn) fit to collinear orders' energies, with a classical Monte Carlo", "program": "The DFT code and UppASD 6.0.2", "known_error": "On oxides and fluorides with a U it was mostly too low, and came within a quarter of the measured ordering temperature for 7 of 9 in our first test but only 1 of 11 in a second, where it gave 0.1 to 2 times the measured one, and it was far too high for a ferromagnetic iodide."}, "notes": ["These values belong to the calculated collinear order, which may well not be the real one, and another order would have others.", "The couplings are from the energies of collinear orders, with the relaxed crystal held. 13 runs were made, in cells of up to 68 atoms. The k-meshes have 12 to 24 points.", "The model leaves out anisotropy, which can hold a collinear order against a small gain.", "The Curie–Weiss temperature is much rougher than an ordering temperature, and can have the wrong sign where couplings compete.", "A coupling's neighbours are the number of such pairs that an atom of its first site has, on average.", "With the same couplings, quantum spins S would have mean-field and Curie–Weiss temperatures (S + 1)/S times as large as these classical ones.", "With a U the couplings and magnons may still be too strong. Classical spins order too low, which can hide that in the temperature.", "The remaining notes are on the crystal's structure and ground state.", "In our tests on oxides of divalent Mn or Ni, the gap in r²SCAN with a U was mostly too narrow, by up to 1.8 eV.", "r²SCAN+U can choose the wrong magnetic order, or give one to a crystal that really has none."], "caution": "Some of these results are doubtful; see the notes after them.", "values": {"neel_temperature_K": null, "mean_field_temperature_K": null, "curie_weiss_temperature_K": -4.4, "model_keeps_the_order": false, "magnon_bandwidth_meV": null, "mean_spins_with_what_they_induce_μB": {"Mn": 5.0}, "chief_couplings": [{"pair": "Mn–Mn", "distance_Å": 3.34, "neighbours": 1, "spins": "opposed", "J_meV": -1.06}, {"pair": "Mn–Mn", "distance_Å": 5.9, "neighbours": 1, "spins": "opposed", "J_meV": 0.03}, {"pair": "Mn–Mn", "distance_Å": 7.0, "neighbours": 2, "spins": "parallel", "J_meV": -0.04}, {"pair": "Mn–Mn", "distance_Å": 7.61, "neighbours": 1, "spins": "opposed", "J_meV": -0.01}]}, "structure": {"cell": {"a": 7, "b": 8.171, "c": 9.989, "alpha": 105.76, "beta": 99.28, "gamma": 114.69}, "sites": [["K", "2i", 0.1652, 0.2982, 0.491], ["Na", "2i", 0.1604, 0.6257, 0.9105], ["Mn", "2i", 0.3399, 0.3936, 0.0912], ["Si", "2i", 0.0633, 0.8619, 0.2323], ["Si", "2i", 0.2929, 0.677, 0.3695], ["Si", "2i", 0.3686, 0.1347, 0.7684], ["Si", "2i", 0.4622, 0.796, 0.7127], ["O", "2i", 0.0341, 0.2859, 0.9327], ["O", "2i", 0.109, 0.0753, 0.7065], ["O", "2i", 0.1258, 0.7661, 0.3452], ["O", "2i", 0.1939, 0.4619, 0.2561], ["O", "2i", 0.2775, 0.0712, 0.2678], ["O", "2i", 0.328, 0.6838, 0.5367], ["O", "2i", 0.3688, 0.941, 0.784], ["O", "2i", 0.4205, 0.6352, 0.7806], ["O", "2i", 0.4653, 0.1725, 0.6346], ["O", "2i", 0.4996, 0.3216, 0.9167]], "relaxed_in": "r²SCAN+U (U = 1.7 eV on Mn)", "starting_structure": "a measured one from the Crystallography Open Database"}, "ground_state": {"method": "r²SCAN+U", "program": "dft", "energy_above_hull_meV_per_atom": 0, "magnetic_order": "antiferromagnetic"}, "notes_on_the_results": {"notes": ["They are fitted to E = −Σ J e·e over pairs of unit vectors, so a positive J favours parallel spins. There are 5 couplings, out to 7.6 Å, which take in those of longer bonds. Of the couplings, 1 is too small to tell from none, and taken as none. The fit misses the energies by 0.01 meV per spin, where those energies span 1.2 meV per spin. One of the orders lies 0.12 meV per spin below the calculated order.", "All of one atom's couplings add up to: Mn +0.97 meV. In such a sum each counts as positive where it favours this order. In the model, parallel spins lie 1.0 meV per spin above this order, with the structure held.", "Cooled in UppASD, the model ends in a spiral or canted state, 0.11 meV per spin below this order. That gain is 18.4% of the cooled state's energy. In that state the Mn–Mn pairs at 5.90 Å that are opposed in this order have a mean cosine of +1.00, and the Mn–Mn pairs at 7.00 Å that are parallel in this order have a mean cosine of −1.00.", "In a classical Monte Carlo (UppASD) the cooled state orders at 0.27 K, against 4.6 K in mean field. Since that state isn't the collinear order that was calculated, neither of its temperatures is given as a value. In one direction its order has next to no stiffness, since its layers or chains are hardly coupled or since couplings cancel, and a lone layer or chain of such spins never quite orders. So the Monte Carlo's figure is only an estimate: the temperature at which the order spreads across the finite sample that was simulated, or across one of its layers. Whether and where the real crystal orders would depend on its anisotropy and on quantum fluctuations, which are left out."]}, "run_times": {"this_property": ["r²SCAN+U single point, 13 runs (spin-polarised): from 17 s (34 atoms, 24 k-points) to 42 s (68 atoms, 12 k-points) on 16 vCPUs (AMD EPYC), summing to 5.4 min.", "UppASD, classical Heisenberg Monte Carlo temperature scan with the model's ground state (2 spins and 5 couplings per cell, supercells of some thousands of spins): 26 s on 16 vCPUs (AMD EPYC).", "Together these used 94 vCPU-minutes."]}}